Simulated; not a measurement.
{"formula": "Sc2Se3", "space_group": "Fddd", "property": "point defect", "of": {"defect": "Al on Sc's site", "site": ["Sc", "16g", 0.125, 0.125, 0.042]}, "method": {"name": "HSE06 supercell at one k-point, with the atoms held where r²SCAN left them after a search in PBEsol, and corrected for its size", "program": "VASP 6.6.1, with our DFT code for the band gap and the permittivities, and pydefect 0.10.1 for the correction", "known_error": "This sort of defect wasn't checked systematically, but donors' levels deeper than 0.1 eV were 0.3 eV from measured ones on average, and anion vacancies' 0.5 eV."}, "notes": ["VASP then ran HSE06 on one of the defect's structures and on the perfect cell, with the atoms held. Those are the states that were stable in r²SCAN or might become so, and the hybrid hasn't tested any other charge. The valence-band top is the perfect cell's highest level, moved by r²SCAN's step from its k-point to the true top, and the gap of 1.5 eV is HSE06's by our DFT code.", "An electron that might trap itself beside it wasn't sought. Only the nearest neighbours are listed, so longer bonds may be left out."], "structure": {"origin_choice": 2, "cell": {"a": 7.724, "b": 10.88, "c": 23.077}, "sites": [["Sc", "16g", 0.125, 0.125, 0.042], ["Sc", "16g", 0.125, 0.125, 0.3762], ["Se", "16e", 0.3704, 0.125, 0.125], ["Se", "32h", 0.1198, 0.3722, 0.2066]], "relaxed_in": "r²SCAN", "starting_structure": "a calculated one from the Materials Project"}, "values": {"host_band_gap_eV": 1.46, "stable_charges": [0], "transition_levels": []}, "ground_state": {"method": "r²SCAN", "program": "our DFT code", "energy_above_hull_meV_per_atom": 0, "magnetic_order": "none"}, "notes_on_the_results": {"notes": ["Charges from +2 to −2 were calculated, in a supercell of 60 atoms whose images lie 10.9 Å apart. There, at one mean-value k-point, away from Γ, VASP relaxed 14 defect structures with PBEsol, and then, with r²SCAN, the best at each charge that the defect held. A relaxation stops, often at its first step in the second functional, once it is predicted to gain under 4 meV more in the first or 8 meV in the second, and that gain is counted. One that runs out of steps may have up to 50 meV left. The size correction (after Kumagai and Oba) uses a static permittivity of 21 to 22 by axis. Of two sites it is on the one that is lowest at a charge of 0, by 0.17 eV in PBEsol. Its other charges were started only there, and on another site its levels may differ.", "The defect is neutral at every Fermi level, with no level found in the gap. No positive state was found to be stable in the gap. No negative state was found to be stable in the gap.", "Counting from the valence-band top, the study from r²SCAN's energies, in the same gap, has no level in the gap.", "At a charge of 0, it has 6 Se at 2.52 to 2.78 Å, where Sc had 6 Se at 2.69 to 2.73 Å.", "The remaining notes are on the crystal's structure and ground state.", "At its size, the gap in r²SCAN is typically 20 to 40% too narrow, by our tests, and can be under half the real one."]}, "run_times": {"this_property": ["Our DFT code, r²SCAN single point (20 atoms, 25 k-points): 17 s on 4 vCPUs (Intel Xeon Platinum 8488C).", "Our DFT code, HSE06 single point (20 atoms, 32 k-points): 48 min on 32 vCPUs (AMD EPYC).", "Our DFT code, r²SCAN single point with band energies (20 atoms, 63 k-points, bands at 4 k-points): 27 s on 4 vCPUs (AMD EPYC).", "Our DFT code, r²SCAN DFPT Γ-point phonons, permittivity and Born charges with their ground state (20 atoms, 48 k-points, further k-points of its own for the field's response): 8 s on one H100 GPU.", "pydefect, finite-size charge corrections, 14 runs: 3 to 6 s each on 4 vCPUs (AMD EPYC), summing to 46 s.", "Its runs, timed or not, include those on the perfect crystal, and the semilocal search for the defect's structures."]}}